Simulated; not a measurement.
{"formula": "BaAuTe2", "space_group": "I-42d", "property": "optical response and colour of a metal", "method": {"name": "r²SCAN+rVV10", "program": "dft", "known_error": "In our tests on 21 metals, its reflectance near 633 nm missed the measured one by 4 percentage points in the median, but by 19 to 28 in copper, TiN and AuAl₂, and in an earlier test by 38 in VN."}, "notes": ["The spectrum is that of independent particles, without local fields or spin–orbit coupling. The free electrons' damping isn't calculated, but taken as 0.1 eV. The transitions between bands are smeared by 0.1 eV, and their lifetimes, which would smooth peaks and dips, are left out.", "A reflectance is a flat surface's at normal incidence, and the colour is that of its mirror reflection in daylight. They and ε are means over polarisations. The film is free-standing and has that mean ε, and the sunlight is AM1.5G. The sphere is far smaller than the wavelength, and a value for a range is a mean over photon energy. The dip is the lowest clear local minimum from 390 to 750 nm, and its place is only rough.", "r²SCAN+rVV10 puts the filled d bands of Au too high, so any transitions from them begin too low, in a true metal by some tenths of an eV."], "caution": "Some of these results are doubtful; see the notes after them.", "structure": {"cell": {"a": 8.319, "c": 7.544}, "sites": [["Ba", "4a", 0, 0, 0], ["Au", "4b", 0, 0, 0.5], ["Te", "8d", 0.3276, 0.25, 0.125]], "relaxed_in": "r²SCAN+rVV10", "starting_structure": "a calculated one from the Alexandria database"}, "values": {"unscreened_plasma_energy_of_free_electrons_eV": null, "polarisation_of_plasmon_and_onset": "none, as they are those of the mean ε", "lowest_plasmon_eV": null, "interband_onset_eV": null, "reflectance_percent": {"450 nm": 29, "550 nm": 31, "633 nm": 28, "650 nm": 29}, "permittivity_at_633_nm": {"ε1": 6.4, "ε2": 5.5}, "dip_in_reflectance": {"wavelength_nm": 480, "reflectance_percent": 26}, "interband_ε2": {"0.5 eV": 15, "0.75 eV": 3.0, "1 eV": 2.0, "1.25 eV": 3.1, "1.5 eV": 11, "2 eV": 5.2, "3 eV": 6.6, "5 eV": 7.7}, "colour_CIELAB": {"L*": 62, "a*": -3, "b*": 1, "C*": 3}, "sunlight_absorbed_by_an_opaque_piece_percent": 68, "daylight_through_a_10_nm_film_percent": 52, "width_of_hyperbolic_range_eV": 0.0, "absorption_of_a_small_sphere_in_water_um2_per_um3": {"400 to 700 nm": 9.3, "700 to 1350 nm": 3.7}, "mean_interband_ε2_from_800_to_2500_nm": 5.3}, "ground_state": {"method": "r²SCAN+rVV10", "program": "dft", "energy_above_hull_meV_per_atom": 103, "magnetic_order": "none"}, "notes_on_the_results": {"notes": ["In this method it is a semimetal, whose few free carriers depend on how the Fermi level is smeared. Their plasma energy comes out about 1.2 eV (1.4 across c and 0.4 along c), which is too rough to count as a value, and the plasmon gets none either.", "Up to 8 eV, the mean ε₂ of the transitions between bands has local peaks of 11 at 1.6 eV, 7.1 at 2.3 eV and 11 at 3.8 eV. It is already over 1 at 0.3 eV, the lowest energy that is looked at, so no onset is given.", "At 633 nm, depending on the polarisation, it reflects 30% across c and 24% along c, a contrast of 6 points.", "Between 0.5 and 5 eV, a small sphere of it in water absorbs with its most prominent peak at 0.69 eV, where its cross-section for each volume is 11 μm² per μm³ and ε is −2.3 + 4.9i for the polarisation that absorbs most. By 5 eV that cross-section has risen further, to 52. The sphere's plasmon needs ε₁ near −3.5 and a small ε₂.", "From 4.67 eV to 7.25 eV, ε₁ is negative for one polarisation and positive for another, and that is the widest of several such stretches. But to count as hyperbolic it has to be larger in size than ε₂ in both, and no such range is 0.05 eV wide. Within that stretch it comes nearest at 5.92 eV, where ε is −2.4 + 5.0i across c and 2.3 + 5.1i along c."]}, "run_times": {"this_property": ["r²SCAN+rVV10 single point with independent-particle optics (8 atoms, 256 k-points, 142 bands, k·p interpolation between the k-points): 1.8 min on 4 vCPUs (Intel Xeon)."]}}